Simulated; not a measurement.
{"formula": "Ca3MoN4", "space_group": "Pnma", "property": "band gap", "method": {"name": "HSE06, without phonons or spin–orbit coupling, but for the values that name the coupling", "program": "dft", "known_error": "In our tests on 150 semiconductors to which it gave 1 to 4 eV, HSE06 missed the measured gap by 0.3 eV on average, and was up to about 1 eV too narrow in ionic ones."}, "notes": ["HSE06's band edges were sought on its k-mesh, at points where the ground state's bands lie at or near their edges, and where its own levels pointed to a narrower gap. So a place that symmetry doesn't fix is usually taken from those bands, and is only rough.", "Coordinates of k are in the reciprocal axes of the conventional cell."], "caution": "The crystal's structure or ground state is in some doubt; see the notes after the results.", "structure": {"cell": {"a": 6.286, "b": 7.887, "c": 9.272}, "sites": [["Ca", "4c", 0.1736, 0.25, -0.0681], ["Ca", "8d", 0.1374, 0.4774, 0.2062], ["Mo", "4c", 0.1485, 0.25, 0.4843], ["N", "4c", 0.0663, 0.25, 0.6828], ["N", "4c", 0.4124, 0.25, 0.1383], ["N", "8d", 0.1896, 0.5613, 0.9417]], "relaxed_in": "r²SCAN", "starting_structure": "a guess, made by putting other elements into a known structure and scaling its cell"}, "values": {"band_gap_eV": 2.93, "gap_type": "indirect", "valence_top_at": "zone-boundary point k = (0.5, 0, 0)", "conduction_bottom_at": "Γ", "least_direct_gap_eV": 3.1, "least_direct_gap_at": "near k = (0.11, 0, 0)", "band_gap_with_spin_orbit_eV": 2.93}, "ground_state": {"method": "r²SCAN", "program": "dft", "energy_above_hull_meV_per_atom": 68, "band_gap_eV": 2.22, "magnetic_order": "none"}, "notes_on_the_results": {"notes": ["Spin–orbit coupling doesn't change the gap in r²SCAN on this structure, and so is taken not to change HSE06's.", "The remaining notes are on the crystal's structure and ground state.", "The crystal's relaxation moved far from the starting structure.", "The crystal lies 68 meV per atom above another structure of this formula, one from OQMD in space group Pmn2_1."]}, "run_times": {"this_property": ["HSE06 single point with band energies (32 atoms, 24 k-points, bands at 5 k-points): 34 s on 16 vCPUs (AMD EPYC).", "r²SCAN+SOC single point with band energies (32 atoms, 24 k-points, with a search for the band edges over many further k-points): 29 s on 16 vCPUs (AMD EPYC).", "Together these used 17 vCPU-minutes.", "Of these, the runs added for a study of the band edges with spin–orbit coupling (methods run: r²SCAN+SOC) used 7.7 vCPU-minutes.", "A calculation may also rest on runs that weren't added for it."]}}